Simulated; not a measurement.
{"formula": "Ta2O5", "space_group": "Pmmn", "property": "dielectric response", "method": {"name": "r²SCAN perturbation theory, at 0 K", "program": "dft", "known_error": "In our tests against measurements, in r²SCAN, electronic permittivities under 5, in transition metals' compounds, were typically 10% off (4 crystals), and static ones from 20 to 40 were 16% off (20, mostly measured at room temperature)."}, "notes": ["The indices and the reflectance, at normal incidence, hold well below the gap and above the vibrations, and the polarisability is by Clausius and Mossotti's relation. A single permittivity is a mean over directions, and the single index and the reflectance follow from the mean electronic permittivity. The principal indices are listed lowest first, and the birefringence is their spread.", "Tensors have x along a and y in the plane of a and b, and a Born tensor is that of the atom at its site's listed position, with a row for each direction of the field. An element's sites are numbered in the structure's order.", "The listed frequencies are harmonic, at Γ and transverse, with each degenerate set given once. Stability away from Γ wasn't calculated.", "The values leave out spin–orbit coupling.", "The remaining notes are on the crystal's structure and ground state.", "The gap in r²SCAN is typically 20 to 30% too narrow, by our tests."], "caution": "Some of these results are doubtful; see the notes after them.", "structure": {"origin_choice": 2, "cell": {"a": 3.837, "b": 13.004, "c": 3.876}, "sites": [["Ta", "4e", 0.25, 0.1041, 0.0299], ["O", "2a", 0.25, 0.25, 0.0062], ["O", "4e", 0.25, 0.1008, 0.5095], ["O", "4e", 0.25, 0.5649, 0.9973]], "relaxed_in": "r²SCAN", "starting_structure": "a calculated one from the Materials Project"}, "values": {"static_permittivity": 39.1, "electronic_permittivity": 4.71, "ionic_permittivity": 34.4, "refractive_index": 2.17, "principal_refractive_indices": [2.068, 2.083, 2.349], "birefringence": 0.281, "reflectance_below_the_gap": 0.136, "electronic_polarisability_Å3_per_formula_unit": 12.8, "static_permittivity_tensor": [[39.7, 0, 0], [0, 27.3, 0], [0, 0, 50.3]], "electronic_permittivity_tensor": [[4.28, 0, 0], [0, 4.34, 0], [0, 0, 5.52]], "born_charges_e": [{"site": "Ta", "mean": 7.53, "tensor": [[6.68, 0, 0], [0, 6.9, -0.16], [0, -0.03, 9.01]]}, {"site": "O1", "mean": -2.83, "tensor": [[-0.79, 0, 0], [0, -6.4, 0], [0, 0, -1.3]]}, {"site": "O2", "mean": -3.16, "tensor": [[-1.25, 0, 0], [0, -1.23, 0.12], [0, 0.04, -6.99]]}, {"site": "O3", "mean": -2.96, "tensor": [[-5.04, 0, 0], [0, -2.47, 0.12], [0, 0.09, -1.38]]}], "infrared_active_frequencies_cm-1": [51, 109, 182, 188, 211, 216, 253, 285, 325, 371, 526, 552, 581, 595, 860], "permittivity_that_each_adds": [0.24, 7.28, 1.62, 5.45, 11.2, 2.97, 0.04, 0.14, 0.08, 1.56, 1.58, 0.15, 0.01, 1.78, 0.37], "other_optical_frequencies_cm-1": [27, 51, 57, 89, 107, 145, 147, 157, 189, 219, 229, 256, 257, 281, 282, 300, 479, 499, 526, 563, 576, 678, 678, 1005], "highest_polar_longitudinal_frequency_cm-1": 1007}, "measured": ["Measured on Ta2O5 (phase not stated): electronic permittivity 4.8.", "Measured on Ta2O5 (phase not stated): electronic permittivity 4.84 (refractive index squared).", "Measured on Ta2O5 (phase not stated): refractive index 2.24 (single crystal, at 514.5 nm).", "Measured on Ta2O5 (phase not stated): refractive index 2.28 (at 400 nm).", "Measured on Ta2O5 (phase not stated): static permittivity 26 (approximate).", "Measured on Ta2O5 (phase not stated): static permittivity 25 (298 K, approximate)."], "ground_state": {"method": "r²SCAN", "program": "dft", "energy_above_hull_meV_per_atom": 14, "magnetic_order": "none"}, "notes_on_the_results": {"notes": ["The k-mesh may be coarse for the vibrations. It wasn't refined further, since a small error in their forces would change the static permittivity by under 4%.", "Of the 34.4 that the ions add to the mean permittivity, 11.2 comes from the vibration at 211 cm⁻¹ (kinetic energy 80% O and 20% Ta), 7.28 from that at 109 cm⁻¹ (97% O) and 5.45 from that at 188 cm⁻¹ (87% O and 13% Ta). The lowest vibration that adds 0.1 or more is at 51 cm⁻¹ (92% Ta), and adds 0.24. The polar vibrations' mean frequency, weighted by what each adds and taken over inverse squares, is 166 cm⁻¹.", "The lowest optical vibration's kinetic energy is 76% Ta and 24% O, and the highest one's 96% O.", "The structure's symmetry forbids piezoelectricity.", "The remaining notes are on the crystal's structure and ground state.", "The crystal lies 14 meV per atom above another structure of this formula, one built by analogy with a form of Nb₂O₅, in space group C2/c."]}, "run_times": {"this_property": ["r²SCAN DFPT Γ-point phonons, permittivity and Born charges with their ground state (14 atoms, 50 k-points, further k-points of its own for the field's response): 19 s on 16 vCPUs (AMD EPYC)."]}}